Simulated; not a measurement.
{"formula": "Hf3TiPt2N", "space_group": "Immm", "property": "electric field gradients and quadrupole couplings", "method": {"name": "r²SCAN", "program": "dft", "known_error": "In our tests on 74 crystals, 83 quadrupole couplings of various elements lay typically 10% from the measured ones, and within 25% four times in five, though small ones can be far off."}, "notes": ["The gradients are for atoms at rest. Vzz is the tensor's principal value of largest size. A coupling is the size of eQVzz/h, for the isotope's tabulated quadrupole moment Q (Stone, IAEA, INDC(NDS)-0833, 2021). A site's number counts its element's sites in the structure's order.", "Spin–orbit coupling is left out, which can move the gradients at and beside Hf and Pt. In our tests it moved some heavy elements' by next to nothing, and Bi's in Bi₂Se₃ by over half."], "caution": "Some of these results are doubtful; see the notes after them.", "values": {"sites": {"Hf1": {"Vzz_1e21_V_per_m2": -32.8, "asymmetry": 0.26, "isotope": "177Hf", "quadrupole_coupling_size_MHz": 2671, "highest_NQR_line_MHz": 569}, "Hf2": {"Vzz_1e21_V_per_m2": -11.0, "asymmetry": 0.19, "isotope": "177Hf", "quadrupole_coupling_size_MHz": 897, "highest_NQR_line_MHz": 192}, "Ti": {"Vzz_1e21_V_per_m2": -8.68, "asymmetry": 0.34, "isotope": "49Ti", "quadrupole_coupling_size_MHz": 51.8, "highest_NQR_line_MHz": 11.0}, "Pt": {"Vzz_1e21_V_per_m2": null}, "N": {"Vzz_1e21_V_per_m2": 2.95, "asymmetry": 0.14, "Vzz_axis": "along c", "isotope": "14N", "quadrupole_coupling_size_MHz": 1.46, "highest_NQR_line_MHz": 1.15}}}, "structure": {"cell": {"a": 4.099, "b": 4.298, "c": 13.586}, "sites": [["Hf", "2a", 0, 0, 0], ["Hf", "4j", 0.5, 0, 0.3235], ["Ti", "2c", 0.5, 0.5, 0], ["Pt", "4j", 0.5, 0, 0.1345], ["N", "2d", 0.5, 0, 0.5]], "relaxed_in": "r²SCAN", "starting_structure": "a calculated one from the Alexandria database"}, "ground_state": {"method": "r²SCAN", "program": "dft", "energy_above_hull_meV_per_atom": 106, "magnetic_order": "none"}, "notes_on_the_results": {"notes": ["In 10²¹ V/m², Vzz comes out as +32.0 (asymmetry 0.17) at Pt. That isn't given as a value, since it's what is left of large parts that cancel, on which our codes have disagreed.", "By Löwdin's projections, N's p orbital along the axis of Vzz holds 1.37 electrons, and the two across it 1.44 each on average. These counts move charge from anions to cations, so they compare only between sites with like neighbours, and to about 0.03 electron. In our tests an imbalance of under 0.2 electron followed the gradient poorly.", "At Hf1, Hf2 and Ti, a coarser mesh of k-points may change the gradient by up to a quarter, or by 0.04 × 10²¹ V/m² where it is small."]}, "run_times": {"this_property": ["r²SCAN single point with electric field gradients, 2 runs (7 atoms): 12 s (1,728 k-points) and 42 s (3,200 k-points) on 16 vCPUs.", "r²SCAN single point (7 atoms, 768 k-points): 65 s on 4 vCPUs (Intel Xeon).", "Together these used 19 vCPU-minutes."]}}